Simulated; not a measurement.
{"step": "MoOCl3* + H* → MoOCl2* + HCl*", "covered_by": "H*, 12 in the cell, or 10.7 a nm²", "face": "Mo(110)", "about": "Part of a network of reactions for the thermal atomic layer deposition of Mo on itself. The slab was cut from the crystal at rev-vdW-DF2's lattice (a = 3.149 Å), and is 6.7 Å thick, with its lowest 50% of atoms held. In rev-vdW-DF2's tests of this slab with Cl, CO and an adatom, a finer k-mesh than the energies' moved an energy of adsorption by up to 0.03 eV (1.5%), a wider cell (where the site was the same) by 0.02 eV (0.8%), and more held layers by 0.02 eV (0.9%), where the percentages are of those energies' mean size. ", "method": "Plane-wave PAW DFT in our DFT code. rev-vdW-DF2 made the structures and vibrations, from starts that learned potentials proposed, and r²SCAN+rVV10, optB88-vdW and RPBE are single points on those structures. optB88-vdW is close kin to rev-vdW-DF2, so their agreement shows little. RPBE has no dispersion, so it binds large fragments too weakly, to the slab and to each other. A star marks what is adsorbed. Energies are electronic, with no zero-point energy unless they say so. PET-MAD ran with D3 dispersion. The slab is Mo64, with its lowest 32 atoms held, in a cell of 1.12 nm² by 25 Å, with a dipole correction. Its k-mesh is 2×2 shifted for structures and 3×3 for energies, which are extrapolated from a Gaussian smearing of 0.2 eV. Each energy had a search for lower electronic states. rev-vdW-DF2's also tested for a magnet, and the other methods have spin only where it found one. In a bond or a structure the slab's atoms are marked (s) and the layer's (l), and z is from the slab's highest atom under the layer alone. Atoms count as bonded within 1.22 times the sum of their covalent radii plus 0.1 Å, and hollows of different stacking aren't told apart. Wavenumbers are with the slab held still, so by the reduced mass the stretch of a bond to one of its atoms is too low, by up to about half where that atom is much the lighter. The layer is held still too, so the stretch of a heavy atom's bond to one of its light atoms can be several times too low. The layer's copies are spectators, and whatever the equation names is added to them. Every structure has that same count, which stay whole on the slab but are arranged anew, and its energy is taken against the layer alone, as its own search arranged it, which needn't be the lowest way. What is added can squeeze the spectators into the rest of a small cell, which can cost more than on a wide face at this coverage. Only a metal atom that is added, bare or in a complex, may bond to spectators, and not if one of its ligands is their like. Any other bond to one counts as another species, and so as another step. Whether such a layer would form, or last at a process's temperature, isn't tested here. Each reactant and product is at its lowest found, in a cell of its own with the whole layer. But MoOCl3* was sought by landing the free molecule, so a lower form may lie behind a barrier. A path may pass through such a form, and the values still count from the given one.", "the_layer_alone_in_rev-vdW-DF2": {"copies_by_their_bonds": {"H to 3 Mo": 12}}, "search": "The learned potential PET-MAD began 36 scans and 80 guesses with the bonds half made, and refined the lowest. DFT tried 3 of its lowest paths, and a lower one may exist. Moves between sites, of the spectators too, are taken to be faster than the step.", "known_errors": ["Against 15 barriers of small molecules on Ru, Rh, Ir and NiAl, derived from measurements (three are those of functionals that match molecular beams, one of them RPBE), the mean absolute error was 0.41 eV (46% of the mean size) in rev-vdW-DF2, 0.50 (55%) in r²SCAN+rVV10, 0.35 (39%) in optB88-vdW and 0.16 (18%) in RPBE. On average rev-vdW-DF2 put the 7 from the gas 0.56 eV (77%) too low, the 5 splittings on the surface 0.29 eV (31%) too low and the 3 recombinations 0.28 eV (22%) too high. In rev-vdW-DF2, 29 differences between them of over 0.2 eV (0.87 on average) were 58% off, and 86% had the right sign. So rev-vdW-DF2 missed our pass mark (0.2 eV and 25%, with differences under 50% off and 85% right in sign). RPBE met it. Trends between faces are barely tested. No measured case had a halogen, a precursor or a large ligand, or was on Mo or a silicide.", "In all 26 whole reactions that were checked against tabulated enthalpies (of metal halides, carbonyls and RuO₄), all four methods put the way from the gaseous precursor to the film too far uphill, by a mean 1.6 to 1.9 eV a molecule (47% to 57% of the mean size). Their spread doesn't show this error, and how it's shared among the steps is unknown.", "That check is of clean faces. Among spectators only two values were checked, water's binding among O on Ru and CO's barrier to burning among O on Rh (with 0.44 of a layer, against the measured 0.5), and the mean absolute error was 0.18 eV (20% of the mean size) in rev-vdW-DF2, 0.33 (37%) in r²SCAN+rVV10, 0.18 (21%) in optB88-vdW and 0.27 (30%) in RPBE. These are too few for a pass.", "A lower arrangement may exist. A fragment that is no step's reactant has seldom had such a start.", "Of 161 random states and tops on covered faces, a search twice as long from another seed found one lower by over 0.1 eV for 29 (18%), by 1.12 eV at most, and only a higher one for 25. It found one for 1 of the 2 that had none.", "In 14 random cases with no spin in the narrower cells, VASP's r²SCAN+rVV10 gave the saddles' heights over their two ends within 0.008 eV of this program's on average (1.0% of their mean size), and 0.04 eV at worst."], "outcome": "On the lowest proposed path DFT couldn't converge this step's saddle, so the barrier is only an estimate, which may be too high or too low. The top is no stationary point: DFT relaxed it with its reacting coordinates held where PET-MAD's path was highest, and with springs on any other bond within the adsorbate that was about to part. ", "in_rev-vdW-DF2": {"apart": {"MoOCl3*": "Mo to 4 Mo; Cl to 1 Mo; Cl to 3 Mo; Cl to 2 Mo; O to 3 Mo", "H*": "H to 3 Mo"}, "at_the_top": {"bonds_to_the_slab_Å": {"Mo1–Mo(s)": [2.52, 2.52, 2.7, 3.04], "Cl3–Mo(s)": [2.64, 2.64, 2.73], "O5–Mo(s)": [2.07, 2.12, 2.16]}, "own_bonds_Å": {"Mo1–Cl3": 2.46, "Mo1–Cl4": 2.33, "Mo1–O5": 2.08, "Cl2–H6": 1.28}, "bader_charge_e": -1.35, "bader_charges_e": {"Mo1": 0.85, "Cl2": -0.28, "Cl3": -0.56, "Cl4": -0.55, "O5": -1.09, "H6": 0.28}, "work_function_eV": {"the_layer_alone": 4.84, "with_it": 5.29}, "wavenumbers_cm-1": "221i 199i 1i 20 31 51 64 104 123 154 175 193 263 318 355 444 476 2903", "to_the_nearest_spectators_Å": ["Cl3–H(l) 2.99", "Cl3–H(l) 3.00", "Cl3–H(l) 3.00"], "structure_Å": "Mo1 0.00 0.00 1.90; Cl2 4.47 -0.98 3.89; Cl3 0.49 -2.40 2.15; Cl4 -0.97 0.33 3.99; O5 -0.17 1.99 1.33; H6 5.66 -0.50 3.78; Mo(s) -1.68 1.07 0.08; Mo(s) -0.82 -1.49 0.05; Mo(s) 1.12 1.08 -0.08; Mo(s) 1.87 -1.55 0.08; Mo(s) 0.14 -4.06 0.01; Mo(s) 0.11 3.59 0.04; H(l) 1.43 -5.02 1.05; H(l) 3.25 -2.55 0.99; H(l) -2.31 -2.49 1.08"}}, "doubts": ["Some of these results are doubtful; see the notes after them."], "notes_on_the_results": {"doubts": ["On PET-MAD 8 of 56 starts of MoOCl3* broke up, so it may split where it reaches the slab, as most of those starts put it in a ready hole in the layer. Its state is only the lowest that stayed whole.", "In rev-vdW-DF2 1 of 5 starts of MoOCl3* on the clean face didn't stay as they were. The lowest of those became MoOCl2* + Cl*, 0.23 eV below the given state, which may be short-lived.", "On PET-MAD 60 of 64 starts of MoOCl3* on the clean face broke up, so it may split as it lands. Its state is only the lowest that stayed whole."]}, "run_times": ["a search for a fragment's layers with the learned potential PET-MAD (90 atoms): 822 s on 16 vCPUs (AMD EPYC).", "anneals by molecular dynamics, and relaxations with a learned potential, and not DFT (76 atoms): 95 s on one shared H100.", "relaxations with a learned potential, and not DFT (76 atoms): 1 s on one shared H100.", "rev-vdW-DF2 relaxation of a slab in our DFT code, 4 runs (76 atoms): 32 to 35 s each on 16 vCPUs (AMD EPYC).", "rev-vdW-DF2 single point on a slab in our DFT code, with a search for lower electronic states, 4 runs (76 to 82 atoms): 19 to 302 s each on 16 vCPUs (AMD EPYC).", "a search for a fragment's poses with the learned potential PET-MAD (69 atoms): 358 s on 16 vCPUs (AMD EPYC).", "a search for a step's saddles with the learned potential PET-MAD, 2 runs (70 to 82 atoms): 910 to 2,976 s each on 16 vCPUs (AMD EPYC, Intel Xeon).", "a search for a fragment's poses among spectators with the learned potential PET-MAD (81 atoms): 523 s on 16 vCPUs (AMD EPYC).", "rev-vdW-DF2 search for a saddle and its ends in our DFT code, with the learned potential PET-MAD choosing the steps (82 atoms): 3,613 s on 16 vCPUs (AMD EPYC).", "r²SCAN+rVV10 single point on a slab in our DFT code, with a search for lower electronic states, 2 runs (76 to 82 atoms): 164 to 298 s each on 16 vCPUs (AMD EPYC, Intel Xeon).", "optB88-vdW single point on a slab in our DFT code, with a search for lower electronic states, 2 runs (76 to 82 atoms): 36 to 74 s each on 16 vCPUs (AMD EPYC, Intel Xeon).", "RPBE single point on a slab in our DFT code, with a search for lower electronic states, 2 runs (76 to 82 atoms): 33 to 39 s each on 16 vCPUs (AMD EPYC).", "rev-vdW-DF2 force constants of an adsorbate by finite differences in our DFT code (82 atoms): 939 s on 16 vCPUs (Intel Xeon)."]}